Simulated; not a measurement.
{"material": "amorphous Al₀.₈Ta₀.₂O₁.₇ on Ga₂AsP", "family": "amorphous insulators on silicon, germanium and other cubic channels", "design": {"channel": "Ga2AsP", "host": "Al", "guest": "Ta", "share": 0.2, "nitrogen": 0}, "what": "one periodic stack of amorphous Al₀.₈Ta₀.₂O₁.₇ and Ga₂AsP(001), with two interfaces", "formula": "Al40Ga48Ta10As20O97P20", "method": "A stack is periodic, with two abrupt interfaces on Ga₂AsP(001), and has no native oxide, interlayer, hydrogen or fixed charge. Both of the channel's faces end in Ga. The insulator has just enough extra anions to take the electrons of the faces' cut bonds. The channel is an unstrained, ordered cell of eight atoms, and not a random alloy. The insulator was melted and quenched between the faces by the learned potential PET-MAD, with every mass set to 25 u, under restraints that keep the channel whole, its back bonds free of anions, the anions apart and the film unpolarised. Then r²SCAN relaxed it for up to about eight steps at one k-point, with the channel's inner planes held, and lined up the two sides by the potentials at their atoms. The insulator's edges are medians over 6 cells of the glass alone, which PET-MAD quenched and r²SCAN relaxed. They are from PBE0 with 1/ε∞ of exact exchange, in one snapshot of PET-MAD's zero-point and 300 K vibrations. The channel's edges are HSE06's at r²SCAN's lattice, with the valence edge raised as spin–orbit coupling raises r²SCAN's. The code is our DFT code, but for the channel's lattice and spin–orbit shift and the glass's ε∞, which are VASP's.", "check_against_measurements": {"summary": "This method failed its check, against internal photoemission from one group on 12 channels and photoemission from seven groups on silicon. Between channels, a change in the insulator's conduction edge over the channel's valence edge was 0.68 eV off (root mean square), where 0.5 was allowed and predicting no change gives 0.70. A change of insulator was 0.69 eV off for electrons, against 0.64, and 0.87 for holes, against 0.92. Without silica, both were about twice as far off as predicting no change. Against internal photoemission, the conduction edges of insulators other than silica lay 0.5 eV too low on silicon, on average, and 0.5 eV too high on germanium. Barriers for holes were 0.7 eV too high on average, and Al₂O₃'s and HfO₂'s on silicon 0.9 to 2.3 eV too high. Nine of the alloy channels weren't compared, SiGe among them. The channel's gap, which the barrier for electrons subtracts, is unchecked, as are the density, the permittivity and the bonds.", "properties": {}}, "caveats": ["The potential feels no long-range field, and it sets where the ions near the interface end up, and so the interface's dipole. Melting eight pairs again in r²SCAN moved their mean barriers by up to 0.7 eV, and the standard errors leave that out.", "A stack has a gap if r²SCAN gives it over 0.3 eV at its one k-point. The others are averaged in, and the mean is unsound if they are the majority.", "By our own rule, a cell is partly crystallised if its cations' strongest Bragg peak is over half a perfect crystal's. Glassy ones have 0.15 to 0.4 of it, and some lie between.", "The hybrid's gaps of these glasses can miss those of real films by about 2 eV either way. Silica's is 9.9 eV against a measured 8.9 (Afanas'ev and Stesmans, 2000)."], "this_stack": {"electron_barrier_ev": 1.534, "hole_barrier_ev": 3.744, "r2scan_gap_at_one_k_point_ev": 1.787}, "mean_of_all_stacks": {"electron_barrier_ev": 1.848, "hole_barrier_ev": 3.433, "percent_with_a_gap": 100.0}, "partly_crystallised": false, "strongest_bragg_peak_of_the_cations": 0.259, "mean_atom_of_the_channel_faces": {"bonds_to_insulator_anions": 2.188, "bonds_to_insulator_cations": 0.312, "bonds_along_the_face": 0.0, "share_with_under_four_bonds": 0.0}, "largest_force_left_ev_angstrom": 0.083, "quench_ps": 14.1, "structure_from_learned_potential": {"lattice_angstrom": [[11.115, 0.0, 0.0], [0.0, 11.115, 0.0], [0.0, 0.0, 31.069]], "sites_fractional": [["Ga", 0.0064, 0.01, 0.4434], ["Ga", 0.206, 0.2248, 0.455], ["Ga", 0.0286, 0.5263, 0.4426], ["Ga", 0.2364, 0.7779, 0.4565], ["Ga", 0.4731, 0.9951, 0.4437], ["Ga", 0.735, 0.253, 0.4511], ["Ga", 0.5083, 0.5029, 0.4486], ["Ga", 0.795, 0.7958, 0.4433], ["P", 0.1281, 0.3738, 0.4054], ["As", 0.365, 0.1408, 0.403], ["P", 0.127, 0.8807, 0.4016], ["As", 0.3694, 0.6316, 0.409], ["P", 0.6338, 0.385, 0.4031], ["As", 0.8676, 0.1342, 0.4038], ["P", 0.6296, 0.885, 0.4059], ["As", 0.8814, 0.6349, 0.4009], ["Ga", 0.0031, 0.2532, 0.359], ["Ga", 0.2492, 0.004, 0.3578], ["Ga", 0.012, 0.7556, 0.3564], ["Ga", 0.2544, 0.5034, 0.3605], ["Ga", 0.5077, 0.2562, 0.359], ["Ga", 0.7459, 0.005, 0.3582], ["Ga", 0.5038, 0.7476, 0.3618], ["Ga", 0.7502, 0.5046, 0.3572], ["P", 0.125, 0.125, 0.313], ["As", 0.375, 0.375, 0.313], ["P", 0.125, 0.625, 0.313], ["As", 0.375, 0.875, 0.313], ["P", 0.625, 0.125, 0.313], ["As", 0.875, 0.375, 0.313], ["P", 0.625, 0.625, 0.313], ["As", 0.875, 0.875, 0.313], ["Ga", 0.0044, 0.0, 0.2683], ["Ga", 0.2456, 0.25, 0.2683], ["Ga", 0.0044, 0.5, 0.2683], ["Ga", 0.2456, 0.75, 0.2683], ["Ga", 0.5044, 0.0, 0.2683], ["Ga", 0.7456, 0.25, 0.2683], ["Ga", 0.5044, 0.5, 0.2683], ["Ga", 0.7456, 0.75, 0.2683], ["P", 0.125, 0.375, 0.2236], ["As", 0.375, 0.125, 0.2236], ["P", 0.125, 0.875, 0.2236], ["As", 0.375, 0.625, 0.2236], ["P", 0.625, 0.375, 0.2236], ["As", 0.875, 0.125, 0.2236], ["P", 0.625, 0.875, 0.2236], ["As", 0.875, 0.625, 0.2236], ["Ga", 0.0044, 0.25, 0.1789], ["Ga", 0.2456, 0.0, 0.1789], ["Ga", 0.0044, 0.75, 0.1789], ["Ga", 0.2456, 0.5, 0.1789], ["Ga", 0.5044, 0.25, 0.1789], ["Ga", 0.7456, 0.0, 0.1789], ["Ga", 0.5044, 0.75, 0.1789], ["Ga", 0.7456, 0.5, 0.1789], ["P", 0.125, 0.125, 0.1342], ["As", 0.375, 0.375, 0.1342], ["P", 0.125, 0.625, 0.1342], ["As", 0.375, 0.875, 0.1342], ["P", 0.625, 0.125, 0.1342], ["As", 0.875, 0.375, 0.1342], ["P", 0.625, 0.625, 0.1342], ["As", 0.875, 0.875, 0.1342], ["Ga", 0.0057, 0.0077, 0.0873], ["Ga", 0.2454, 0.2475, 0.0878], ["Ga", 0.0069, 0.5008, 0.0916], ["Ga", 0.2452, 0.7504, 0.087], ["Ga", 0.5013, 0.0064, 0.0897], ["Ga", 0.7432, 0.2472, 0.0881], ["Ga", 0.499, 0.5055, 0.0891], ["Ga", 0.7415, 0.7544, 0.0934], ["P", 0.1145, 0.3769, 0.0465], ["As", 0.3694, 0.1147, 0.0439], ["P", 0.1355, 0.8853, 0.0389], ["As", 0.3727, 0.6257, 0.0391], ["P", 0.615, 0.3773, 0.0446], ["As", 0.871, 0.1238, 0.0406], ["P", 0.6306, 0.8777, 0.0486], ["As", 0.8729, 0.6329, 0.052], ["Ga", 0.9619, 0.2848, 0.997], ["Ga", 0.2837, 0.9529, 0.98], ["Ga", 0.9793, 0.7742, 0.0087], ["Ga", 0.2538, 0.4691, 0.9997], ["Ga", 0.478, 0.2632, 0.0008], ["Ga", 0.7565, 0.972, 0.9971], ["Ga", 0.515, 0.7631, 0.0022], ["Ga", 0.7383, 0.5153, 0.0098], ["O", 0.2788, 0.9331, 0.7714], ["O", 0.1745, 0.8567, 0.6097], ["Al", 0.948, 0.9061, 0.8298], ["Al", 0.7404, 0.9954, 0.5876], ["Al", 0.1471, 0.7792, 0.662], ["O", 0.5834, 0.5916, 0.4915], ["O", 0.3803, 0.3629, 0.7819], ["Al", 0.7029, 0.1947, 0.5385], ["O", 0.787, 0.4619, 0.7452], ["Al", 0.4471, 0.3078, 0.7357], ["O", 0.1741, 0.6934, 0.7927], ["O", 0.1322, 0.7722, 0.7195], ["O", 0.1332, 0.6413, 0.4712], ["Al", 0.6715, 0.4301, 0.705], ["O", 0.1069, 0.9531, 0.8394], ["O", 0.583, 0.5563, 0.884], ["O", 0.947, 0.8283, 0.7808], ["O", 0.8485, 0.0147, 0.808], ["Al", 0.8409, 0.9413, 0.7529], ["O", 0.5721, 0.5577, 0.7104], ["Al", 0.9143, 0.4516, 0.7095], ["O", 0.3272, 0.0923, 0.949], ["Al", 0.8939, 0.7236, 0.681], ["O", 0.8055, 0.4259, 0.6688], ["Al", 0.5, 0.0456, 0.9394], ["Ta", 0.3465, 0.3282, 0.84], ["O", 0.4025, 0.6993, 0.8402], ["O", 0.9373, 0.5845, 0.7999], ["O", 0.8692, 0.4317, 0.982], ["O", 0.3891, 0.5573, 0.6553], ["O", 0.5836, 0.2997, 0.5491], ["O", 0.2552, 0.4775, 0.8443], ["Ta", 0.4648, 0.2365, 0.5132], ["O", 0.1463, 0.33, 0.6224], ["O", 0.0199, 0.7016, 0.9554], ["O", 0.4964, 0.3339, 0.8627], ["O", 0.625, 0.1641, 0.4854], ["Al", 0.9308, 0.9895, 0.6614], ["O", 0.1455, 0.6267, 0.6422], ["Al", 0.7118, 0.1899, 0.9303], ["Ta", 0.4645, 0.681, 0.692], ["O", 0.0118, 0.7414, 0.5431], ["O", 0.7881, 0.7272, 0.4986], ["Al", 0.8643, 0.4512, 0.9251], ["O", 0.3036, 0.161, 0.8294], ["O", 0.6285, 0.634, 0.9785], ["Al", 0.0699, 0.6072, 0.5221], ["O", 0.7585, 0.8583, 0.5608], ["O", 0.2015, 0.1465, 0.6864], ["Ta", 0.2572, 0.5624, 0.6043], ["O", 0.1024, 0.1108, 0.4732], ["O", 0.9744, 0.4926, 0.5002], ["Ta", 0.7988, 0.2091, 0.8244], ["Ta", 0.2033, 0.051, 0.802], ["Al", 0.8929, 0.7576, 0.9264], ["O", 0.9891, 0.1171, 0.634], ["O", 0.7731, 0.9727, 0.6438], ["O", 0.936, 0.2181, 0.8568], ["O", 0.9883, 0.8388, 0.6591], ["O", 0.5996, 0.8871, 0.823], ["Al", 0.331, 0.8319, 0.6104], ["O", 0.1947, 0.855, 0.9322], ["O", 0.3471, 0.4088, 0.5956], ["O", 0.6409, 0.7738, 0.8969], ["O", 0.3934, 0.94, 0.5774], ["O", 0.6763, 0.6335, 0.8098], ["Al", 0.9181, 0.3725, 0.5318], ["O", 0.9628, 0.608, 0.7137], ["O", 0.2412, 0.3176, 0.8953], ["Al", 0.1627, 0.6943, 0.9326], ["O", 0.0966, 0.1411, 0.7721], ["O", 0.3828, 0.195, 0.5711], ["Al", 0.115, 0.8637, 0.5575], ["Al", 0.3564, 0.1497, 0.6847], ["O", 0.7423, 0.3861, 0.8288], ["Al", 0.7929, 0.5269, 0.7966], ["Al", 0.6591, 0.6371, 0.9231], ["Al", 0.89, 0.8451, 0.5279], ["O", 0.457, 0.3626, 0.4746], ["O", 0.8266, 0.1199, 0.5659], ["O", 0.8701, 0.2084, 0.9448], ["Al", 0.0202, 0.6833, 0.766], ["O", 0.3267, 0.7899, 0.6651], ["O", 0.8529, 0.2287, 0.7682], ["Al", 0.245, 0.2301, 0.9443], ["O", 0.5518, 0.2082, 0.951], ["Al", 0.0007, 0.2228, 0.9107], ["Al", 0.1581, 0.4682, 0.896], ["Al", 0.2534, 0.7826, 0.7538], ["Al", 0.975, 0.1813, 0.7383], ["O", 0.9019, 0.9032, 0.4728], ["Al", 0.256, 0.6375, 0.8364], ["O", 0.1641, 0.1144, 0.5783], ["O", 0.6062, 0.2978, 0.7296], ["O", 0.3432, 0.6909, 0.5835], ["O", 0.5237, 0.819, 0.5262], ["O", 0.3918, 0.7132, 0.744], ["Ta", 0.7432, 0.5125, 0.6163], ["O", 0.3932, 0.3156, 0.6827], ["O", 0.6275, 0.1389, 0.8024], ["O", 0.7099, 0.1356, 0.875], ["O", 0.4483, 0.0744, 0.6502], ["O", 0.3359, 0.3341, 0.9777], ["O", 0.4379, 0.1449, 0.7368], ["Ta", 0.2132, 0.268, 0.5695], ["O", 0.8144, 0.6479, 0.6408], ["O", 0.8021, 0.8228, 0.7131], ["Al", 0.6324, 0.4123, 0.8712], ["O", 0.603, 0.4233, 0.6417], ["O", 0.0038, 0.3073, 0.7036], ["Ta", 0.6392, 0.7053, 0.53], ["O", 0.685, 0.0108, 0.7294], ["O", 0.0283, 0.2694, 0.5497], ["O", 0.1534, 0.6417, 0.8803], ["O", 0.0943, 0.2634, 0.9597], ["O", 0.9307, 0.0388, 0.7167], ["O", 0.2293, 0.8491, 0.5183], ["O", 0.6714, 0.0325, 0.9525], ["O", 0.0053, 0.4122, 0.9022], ["O", 0.2115, 0.5441, 0.9477], ["Al", 0.6852, 0.9049, 0.6862], ["O", 0.383, 0.8635, 0.4618], ["Ta", 0.5718, 0.7303, 0.8423], ["Al", 0.0959, 0.9429, 0.8989], ["O", 0.8047, 0.2924, 0.5049], ["O", 0.8414, 0.4423, 0.5759], ["Al", 0.5994, 0.1353, 0.7467], ["O", 0.2691, 0.2767, 0.5081], ["O", 0.9527, 0.8577, 0.8859], ["O", 0.571, 0.804, 0.675], ["O", 0.8194, 0.6125, 0.919], ["O", 0.8562, 0.849, 0.9731], ["Al", 0.5982, 0.0359, 0.8469], ["Al", 0.0912, 0.2271, 0.6596], ["O", 0.6396, 0.6127, 0.5814], ["O", 0.4302, 0.0587, 0.5006], ["O", 0.4442, 0.8972, 0.9711], ["O", 0.0905, 0.0909, 0.9095], ["Al", 0.3856, 0.9066, 0.5193], ["O", 0.7257, 0.3683, 0.9144], ["O", 0.1588, 0.5233, 0.557], ["Al", 0.4624, 0.0733, 0.5955], ["Al", 0.4449, 0.4113, 0.6409], ["Al", 0.9933, 0.1173, 0.5722], ["O", 0.4887, 0.0272, 0.8849], ["O", 0.6103, 0.0764, 0.5747], ["O", 0.9909, 0.9623, 0.5534]]}, "structure_after_r2scan": {"lattice_angstrom": [[11.115, 0.0, 0.0], [0.0, 11.115, 0.0], [0.0, 0.0, 31.069]], "sites_fractional": [["Ga", 0.002, 0.0036, 0.4426], ["Ga", 0.2048, 0.218, 0.4533], ["Ga", 0.0242, 0.5187, 0.4409], ["Ga", 0.2334, 0.7684, 0.4548], ["Ga", 0.4716, 0.9885, 0.4433], ["Ga", 0.7298, 0.2459, 0.4501], ["Ga", 0.5034, 0.4925, 0.4473], ["Ga", 0.7906, 0.7897, 0.4419], ["P", 0.126, 0.3686, 0.4043], ["As", 0.3641, 0.1358, 0.4029], ["P", 0.1239, 0.8759, 0.4011], ["As", 0.3666, 0.6245, 0.4085], ["P", 0.632, 0.3804, 0.4023], ["As", 0.8645, 0.13, 0.4034], ["P", 0.6267, 0.8802, 0.4052], ["As", 0.8786, 0.6301, 0.4001], ["Ga", 0.0007, 0.2497, 0.3586], ["Ga", 0.2461, 0.0013, 0.3577], ["Ga", 0.0091, 0.7521, 0.356], ["Ga", 0.2499, 0.4999, 0.3598], ["Ga", 0.5055, 0.2531, 0.3588], ["Ga", 0.7433, 0.0019, 0.3578], ["Ga", 0.5012, 0.7442, 0.3615], ["Ga", 0.7479, 0.5021, 0.3567], ["P", 0.125, 0.125, 0.313], ["As", 0.375, 0.375, 0.313], ["P", 0.125, 0.625, 0.313], ["As", 0.375, 0.875, 0.313], ["P", 0.625, 0.125, 0.313], ["As", 0.875, 0.375, 0.313], ["P", 0.625, 0.625, 0.313], ["As", 0.875, 0.875, 0.313], ["Ga", 0.0044, 0.0, 0.2683], ["Ga", 0.2456, 0.25, 0.2683], ["Ga", 0.0044, 0.5, 0.2683], ["Ga", 0.2456, 0.75, 0.2683], ["Ga", 0.5044, 0.0, 0.2683], ["Ga", 0.7456, 0.25, 0.2683], ["Ga", 0.5044, 0.5, 0.2683], ["Ga", 0.7456, 0.75, 0.2683], ["P", 0.125, 0.375, 0.2236], ["As", 0.375, 0.125, 0.2236], ["P", 0.125, 0.875, 0.2236], ["As", 0.375, 0.625, 0.2236], ["P", 0.625, 0.375, 0.2236], ["As", 0.875, 0.125, 0.2236], ["P", 0.625, 0.875, 0.2236], ["As", 0.875, 0.625, 0.2236], ["Ga", 0.0044, 0.25, 0.1789], ["Ga", 0.2456, 0.0, 0.1789], ["Ga", 0.0044, 0.75, 0.1789], ["Ga", 0.2456, 0.5, 0.1789], ["Ga", 0.5044, 0.25, 0.1789], ["Ga", 0.7456, 0.0, 0.1789], ["Ga", 0.5044, 0.75, 0.1789], ["Ga", 0.7456, 0.5, 0.1789], ["P", 0.125, 0.125, 0.1342], ["As", 0.375, 0.375, 0.1342], ["P", 0.125, 0.625, 0.1342], ["As", 0.375, 0.875, 0.1342], ["P", 0.625, 0.125, 0.1342], ["As", 0.875, 0.375, 0.1342], ["P", 0.625, 0.625, 0.1342], ["As", 0.875, 0.875, 0.1342], ["Ga", 0.0069, 0.0056, 0.087], ["Ga", 0.2463, 0.245, 0.0877], ["Ga", 0.0091, 0.4983, 0.0912], ["Ga", 0.2461, 0.7483, 0.0868], ["Ga", 0.5034, 0.0036, 0.0895], ["Ga", 0.7446, 0.2447, 0.0879], ["Ga", 0.5008, 0.5032, 0.0889], ["Ga", 0.744, 0.7512, 0.0929], ["P", 0.1146, 0.3716, 0.0453], ["As", 0.3699, 0.11, 0.0429], ["P", 0.1361, 0.8818, 0.0378], ["As", 0.3726, 0.6212, 0.0385], ["P", 0.6158, 0.3727, 0.0441], ["As", 0.8698, 0.1178, 0.0398], ["P", 0.6311, 0.8732, 0.0477], ["As", 0.8744, 0.6286, 0.0511], ["Ga", 0.9642, 0.2757, 0.9959], ["Ga", 0.2846, 0.9486, 0.98], ["Ga", 0.9809, 0.7684, 0.0077], ["Ga", 0.2559, 0.463, 0.9991], ["Ga", 0.4816, 0.2565, 0.9998], ["Ga", 0.7573, 0.9635, 0.9956], ["Ga", 0.5162, 0.7565, 0.0015], ["Ga", 0.7407, 0.5092, 0.0092], ["O", 0.2716, 0.9214, 0.7684], ["O", 0.168, 0.8413, 0.6083], ["Al", 0.9453, 0.8883, 0.8282], ["Al", 0.7344, 0.9827, 0.5866], ["Al", 0.1404, 0.7627, 0.6605], ["O", 0.579, 0.5824, 0.4896], ["O", 0.3758, 0.3486, 0.7806], ["Al", 0.6984, 0.1825, 0.5372], ["O", 0.7808, 0.4472, 0.7434], ["Al", 0.4427, 0.2938, 0.7346], ["O", 0.1716, 0.6789, 0.7913], ["O", 0.1278, 0.7532, 0.718], ["O", 0.1276, 0.6324, 0.4695], ["Al", 0.6662, 0.415, 0.703], ["O", 0.1043, 0.9341, 0.8374], ["O", 0.583, 0.545, 0.8825], ["O", 0.9426, 0.8105, 0.7791], ["O", 0.8457, 0.9975, 0.8065], ["Al", 0.836, 0.9241, 0.752], ["O", 0.5658, 0.5424, 0.7089], ["Al", 0.9082, 0.4357, 0.7082], ["O", 0.3267, 0.0844, 0.947], ["Al", 0.8873, 0.7077, 0.6797], ["O", 0.8004, 0.4105, 0.6671], ["Al", 0.5001, 0.0353, 0.9385], ["Ta", 0.3439, 0.3145, 0.839], ["O", 0.4015, 0.6855, 0.8386], ["O", 0.9366, 0.5646, 0.7968], ["O", 0.8687, 0.4218, 0.981], ["O", 0.3828, 0.5428, 0.6541], ["O", 0.5793, 0.2872, 0.5482], ["O", 0.2528, 0.4646, 0.8426], ["Ta", 0.4596, 0.226, 0.5123], ["O", 0.1407, 0.3139, 0.6213], ["O", 0.0206, 0.6903, 0.955], ["O", 0.4952, 0.3211, 0.8607], ["O", 0.6203, 0.1536, 0.4839], ["Al", 0.9253, 0.9738, 0.6603], ["O", 0.1384, 0.6109, 0.6405], ["Al", 0.7122, 0.1786, 0.9293], ["Ta", 0.459, 0.6665, 0.6908], ["O", 0.0066, 0.7297, 0.5413], ["O", 0.7832, 0.7166, 0.4967], ["Al", 0.8641, 0.4381, 0.9244], ["O", 0.298, 0.1482, 0.8281], ["O", 0.6283, 0.6262, 0.9773], ["Al", 0.0653, 0.5955, 0.5204], ["O", 0.7532, 0.8471, 0.5591], ["O", 0.1971, 0.1312, 0.6848], ["Ta", 0.2509, 0.5477, 0.6028], ["O", 0.1006, 0.1045, 0.4711], ["O", 0.9701, 0.4806, 0.4983], ["Ta", 0.7961, 0.1977, 0.8235], ["Ta", 0.1982, 0.0367, 0.801], ["Al", 0.8929, 0.7444, 0.9262], ["O", 0.9845, 0.1012, 0.6327], ["O", 0.768, 0.9574, 0.6425], ["O", 0.9338, 0.2108, 0.855], ["O", 0.9824, 0.8231, 0.6579], ["O", 0.598, 0.8737, 0.8213], ["Al", 0.3245, 0.8167, 0.6088], ["O", 0.1948, 0.8428, 0.9305], ["O", 0.3415, 0.3948, 0.5943], ["O", 0.6394, 0.7618, 0.8951], ["O", 0.3871, 0.9257, 0.5762], ["O", 0.6769, 0.6221, 0.808], ["Al", 0.9143, 0.361, 0.5304], ["O", 0.9573, 0.5919, 0.7115], ["O", 0.2412, 0.3068, 0.8946], ["Al", 0.1628, 0.6829, 0.9315], ["O", 0.0898, 0.1251, 0.7715], ["O", 0.3771, 0.1809, 0.57], ["Al", 0.1096, 0.8516, 0.556], ["Al", 0.352, 0.134, 0.6839], ["O", 0.7378, 0.3738, 0.8269], ["Al", 0.7902, 0.5121, 0.7949], ["Al", 0.6584, 0.6259, 0.922], ["Al", 0.8845, 0.8332, 0.5262], ["O", 0.4532, 0.352, 0.4735], ["O", 0.8206, 0.1073, 0.5651], ["O", 0.8695, 0.1995, 0.9432], ["Al", 0.0179, 0.667, 0.764], ["O", 0.3209, 0.7741, 0.6635], ["O", 0.8456, 0.212, 0.7665], ["Al", 0.2489, 0.2242, 0.9445], ["O", 0.5532, 0.1989, 0.9499], ["Al", 0.0004, 0.2088, 0.9096], ["Al", 0.1581, 0.4572, 0.8951], ["Al", 0.2487, 0.7693, 0.7524], ["Al", 0.9684, 0.1642, 0.7374], ["O", 0.897, 0.8953, 0.4717], ["Al", 0.2544, 0.6244, 0.8351], ["O", 0.1583, 0.0983, 0.576], ["O", 0.6016, 0.2823, 0.7276], ["O", 0.3369, 0.676, 0.5818], ["O", 0.5177, 0.807, 0.5243], ["O", 0.3871, 0.6994, 0.7428], ["Ta", 0.7375, 0.4983, 0.6145], ["O", 0.3882, 0.3, 0.6812], ["O", 0.6243, 0.125, 0.8011], ["O", 0.7093, 0.1235, 0.8735], ["O", 0.4427, 0.0585, 0.6489], ["O", 0.3386, 0.3282, 0.977], ["O", 0.4338, 0.1307, 0.7354], ["Ta", 0.207, 0.2522, 0.5681], ["O", 0.8076, 0.6336, 0.6392], ["O", 0.796, 0.8072, 0.7116], ["Al", 0.6301, 0.4, 0.8702], ["O", 0.5968, 0.4094, 0.6403], ["O", 0.9972, 0.2904, 0.7023], ["Ta", 0.6346, 0.6947, 0.5284], ["O", 0.6794, 0.9957, 0.7279], ["O", 0.0226, 0.2557, 0.5484], ["O", 0.1527, 0.6296, 0.8791], ["O", 0.0957, 0.2464, 0.9584], ["O", 0.9251, 0.0218, 0.7155], ["O", 0.2247, 0.8371, 0.517], ["O", 0.6723, 0.022, 0.9506], ["O", 0.0061, 0.4003, 0.9018], ["O", 0.2132, 0.5335, 0.9463], ["Al", 0.6794, 0.8897, 0.6851], ["O", 0.3778, 0.858, 0.4599], ["Ta", 0.5712, 0.7169, 0.8409], ["Al", 0.0933, 0.9262, 0.8972], ["O", 0.8002, 0.2805, 0.504], ["O", 0.8388, 0.4301, 0.5747], ["Al", 0.5956, 0.121, 0.7456], ["O", 0.2649, 0.2674, 0.5076], ["O", 0.9506, 0.8396, 0.8841], ["O", 0.5662, 0.7879, 0.673], ["O", 0.8187, 0.6004, 0.9181], ["O", 0.8572, 0.8402, 0.9715], ["Al", 0.5981, 0.0226, 0.8457], ["Al", 0.0859, 0.2118, 0.6586], ["O", 0.6352, 0.5988, 0.5793], ["O", 0.4259, 0.0489, 0.5001], ["O", 0.4442, 0.8905, 0.9699], ["O", 0.0815, 0.0739, 0.906], ["Al", 0.3804, 0.8953, 0.5178], ["O", 0.7252, 0.357, 0.9126], ["O", 0.1538, 0.5103, 0.555], ["Al", 0.4564, 0.0589, 0.5942], ["Al", 0.4387, 0.397, 0.6398], ["Al", 0.9875, 0.104, 0.5711], ["O", 0.4895, 0.0159, 0.8838], ["O", 0.6041, 0.0624, 0.5734], ["O", 0.9855, 0.9499, 0.5518]]}, "definitions": "The barrier for holes is the channel's valence edge less the insulator's, and that for electrons is the insulator's conduction edge less the channel's. By our own rule, the glass's valence edge passes over one filled level for every 20 anions, which in oxides usually puts it 0.2 to 0.7 eV under the highest, and with nitrogen can put it further. Its conduction edge passes over up to as many empty levels that are spread over fewer than ten atoms.", "run_times": ["r²SCAN and HSE06 on the channel's crystal in our DFT code (8 atoms): 49 s on 16 vCPUs (AMD EPYC).", "melt, quench and vibrations of the glass with PET-MAD, 6 runs (119 atoms): 1,177 to 2,408 s each on 4 vCPUs (AMD EPYC, Intel Xeon).", "r²SCAN relaxation of the glass in our DFT code, 6 runs (119 atoms): 113 to 443 s each on 16 vCPUs (AMD EPYC, Intel Xeon).", "levels of the glass in our DFT code, once with HSE06 and twice with dielectric-dependent PBE0, 6 runs (119 atoms): 193 to 352 s each on 16 vCPUs (AMD EPYC, Intel Xeon).", "melt and quench of the insulator on the channel with PET-MAD, 10 runs (235 atoms): 700 to 1,373 s each on 16 vCPUs (AMD EPYC, Intel Xeon).", "r²SCAN relaxation of the stack in our DFT code, 10 runs (235 atoms): 227 to 734 s each on 16 vCPUs (Intel Xeon)."]}